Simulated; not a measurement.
{"formula": "Ca2MnO3", "space_group": "P-3m1", "property": "dielectric response", "method": {"name": "r²SCAN+U (U = 1.7 eV on Mn) finite displacements for the vibrations and the Born charges, by forces and Berry phases, and HSE06 perturbation theory for the electronic permittivity, at 0 K, in its magnetic order and averaged over that order's domains", "program": "dft", "known_error": "In our tests of this method on magnetic insulators in which HSE06 gave a value, most of them with a U, the electronic permittivity was typically 5% from the measured one (12 crystals, whose mean errors reached 10%), and the static one typically 7% (15, many measured at room temperature, whose mean errors reached 21%)."}, "notes": ["The indices and the reflectance, at normal incidence, hold well below the gap and above the vibrations, and the polarisability is by Clausius and Mossotti's relation. A single permittivity is a mean over directions, and the single index and the reflectance follow from the mean electronic permittivity. The principal indices are listed lowest first, and the birefringence is their spread.", "Tensors have x along a and y in the plane of a and b, and a Born tensor is that of the atom at its site's listed position, with a row for each direction of the field. An element's sites are numbered in the structure's order.", "The listed frequencies are harmonic, at Γ and transverse, with each degenerate set given once. Stability away from Γ wasn't calculated.", "The remaining notes are on the crystal's structure and ground state.", "In our tests on oxides of divalent Mn or Ni, the gap in r²SCAN with a U was mostly too narrow, by up to 1.8 eV.", "r²SCAN+U can choose the wrong magnetic order, or give one to a crystal that really has none."], "caution": "Some of these results are doubtful; see the notes after them.", "values": {"static_permittivity": 17.3, "electronic_permittivity": 3.68, "ionic_permittivity": 13.6, "refractive_index": 1.92, "principal_refractive_indices": [1.905, 1.924, 1.924], "birefringence": 0.019, "reflectance_below_the_gap": 0.099, "electronic_polarisability_Å3_per_formula_unit": 8.62, "static_permittivity_tensor": [[18.5, 0, 0], [0, 18.5, 0], [0, 0, 15.0]], "electronic_permittivity_tensor": [[3.7, 0, 0], [0, 3.7, 0], [0, 0, 3.63]], "born_charges_e": [{"site": "Ca", "mean": 2.39, "tensor": [[2.33, 0, 0], [0, 2.33, 0], [0, 0, 2.52]]}, {"site": "Mn", "mean": 2.28, "tensor": [[2.46, 0, 0], [0, 2.46, 0], [0, 0, 1.91]]}, {"site": "O1", "mean": -2.39, "tensor": [[-2.33, 0, 0], [0, -2.33, 0], [0, 0, -2.52]]}, {"site": "O2", "mean": -2.33, "tensor": [[-2.39, 0, 0], [0, -2.39, 0], [0, 0, -2.22]]}], "infrared_active_frequencies_cm-1": [115, 253, 276, 291, 316, 511], "permittivity_that_each_adds": [2.67, 1.35, 5.66, 2.43, 1.5, 0.03], "other_optical_frequencies_cm-1": [155, 296, 305, 524], "highest_polar_longitudinal_frequency_cm-1": 583}, "structure": {"cell": {"a": 3.316, "c": 8.039}, "sites": [["Ca", "2d", "1/3", "2/3", 0.3256], ["Mn", "1a", 0, 0, 0], ["O", "1b", 0, 0, 0.5], ["O", "2d", "1/3", "2/3", 0.8456]], "relaxed_in": "r²SCAN+U (U = 1.7 eV on Mn)", "starting_structure": "a calculated one from the Open Quantum Materials Database"}, "ground_state": {"method": "r²SCAN+U", "program": "dft", "energy_above_hull_meV_per_atom": 20, "magnetic_order": "antiferromagnetic"}, "notes_on_the_results": {"notes": ["Those differ slightly, which adds to the error of any difference between the runs, and can by itself fail a check.", "Perturbation theory here doesn't take r²SCAN with spin, so the electronic permittivity is HSE06's, on the same structure. The field's k-mesh was a little too coarse. So HSE06's response is corrected by half of the change that PBEsol+U shows from that mesh to a converged one, since HSE06's electronic permittivity changed by about that share in our tests. Uncorrected, the mean electronic permittivity is 3.64.", "Of the 13.6 that the ions add to the mean permittivity, 5.66 comes from the vibration at 276 cm⁻¹ (kinetic energy 78% O and 21% Ca), 2.67 from that at 115 cm⁻¹ (69% Mn and 24% Ca) and 2.43 from that at 291 cm⁻¹ (51% O and 46% Ca). The polar vibrations' mean frequency, weighted by what each adds and taken over inverse squares, is 200 cm⁻¹.", "The lowest optical vibration's kinetic energy is 69% Mn and 24% Ca, and the highest one's 76% O and 24% Ca.", "The structure's symmetry forbids piezoelectricity.", "For comparison, the crystal was relaxed again and calculated wholly in PBEsol, with a U of 3.9 eV on Mn. Its volume there is 1.1% smaller. Its gap on the k-mesh is then 3.11 eV. That gives a mean electronic permittivity of 4.19 and a static one of 18.5, with the lowest vibration at 116 cm⁻¹. That relaxation, and any run in PBEsol with phonons or Berry phases, count in this record's times, but not in its values.", "The remaining notes are on the crystal's structure and ground state.", "In its magnetic order, a distortion shifts atoms by up to 0.02 Å, which is averaged out in the structure that is given."]}, "run_times": {"this_property": ["r²SCAN+U finite-difference Γ-point phonons with their ground state (24 atoms, 36 k-points, spin-polarised): 2.7 min on 16 vCPUs (AMD EPYC).", "r²SCAN+U single point with Berry-phase polarisation, 19 runs (24 atoms, 48 k-points, spin-polarised): 7 to 50 s each on 16 vCPUs, summing to 7.1 min.", "HSE06 single point (24 atoms, 8 k-points, spin-polarised): 29 s on 16 vCPUs (AMD EPYC).", "HSE06 DFPT permittivity and Born charges with their ground state (24 atoms, 8 k-points, spin-polarised): 27 min on 16 vCPUs (Intel Xeon).", "PBEsol+U single point (24 atoms, 36 k-points, spin-polarised): 13 s on 4 vCPUs (AMD EPYC).", "PBEsol+U single point, 2 runs (24 atoms, 140 k-points, spin-polarised): 12 to 13 s each on 16 vCPUs (AMD EPYC).", "PBEsol+U single point with band energies, 4 runs (24 atoms, 140 k-points, spin-polarised): from 21 s (bands at 31 k-points) to 94 s (bands at 94 k-points) on 16 vCPUs, summing to 2.8 min.", "PBEsol+U DFPT permittivity and Born charges with their ground state (24 atoms, 8 k-points, spin-polarised): 50 s on 16 vCPUs (AMD EPYC).", "PBEsol+U DFPT permittivity and Born charges with their ground state (24 atoms, 36 k-points, further k-points of its own for the field's response, spin-polarised): 43 s on 16 vCPUs (AMD EPYC).", "PBEsol+U relaxation (24 atoms, 36 k-points, spin-polarised, 5 steps): 12 s on 16 vCPUs (Intel Xeon).", "PBEsol+U DFPT Γ-point phonons, permittivity and Born charges with their ground state (24 atoms, 36 k-points, further k-points of its own for the field's response, spin-polarised): 93 s on 16 vCPUs (AMD EPYC).", "Together these used 12 vCPU-hours."]}}